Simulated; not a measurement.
{"formula": "Ti2TaCo3", "space_group": "Imma", "property": "relaxed structure and formation energy", "method": {"name": "r²SCAN", "program": "dft", "known_error": "On magnetic metals in our tests, it missed measured formation enthalpies by 0.08 eV per atom and volumes by 2% on average. Its competing phases and elements may have used any of our builds. Put on one zero, their energies agreed within 0.13 meV per atom in nine of ten, but about one magnetic run in fifty ended in another state."}, "notes": ["A learned potential took the relaxation's first steps, and DFT finished it. No distortion of lower symmetry was looked for, except any that an order of spins or orbitals brings, so the crystal may be unstable against one.", "The values with spin–orbit coupling rest on a further run, with no atom moved and the spins started along c. All the others leave it out.", "The hull is built from a list of measured and predicted phases of these elements, in the same method. Most of those were relaxed by a learned potential and then loosely by DFT, which in a few left the potential's cell as it was.", "In our tests the cohesive energies of 22 transition metals missed by 0.4 eV per atom on average, and a compound carries its elements' errors in proportion.", "The states at the Fermi level are averaged over about 0.1 eV.", "A label such as Ti1 counts that element's sites, in the structure's order.", "The formation energy is relative to ω-Ti (lower in r²SCAN than its usual form), bcc Ta and ferromagnetic fcc Co (lower in r²SCAN than its usual form).", "Our list of phases has no other structure of this formula, so none was compared.", "r²SCAN puts the magnetic metals Cr, Fe and Co too low in energy beside many of their compounds, so one that has been made can seem unstable, most of all where that element is among its competing phases. In our tests, the formation energies of CoSb, Co₂P, Zr₂Co, HfCo₂, FeGe, FeSi and Cr₃Si lay about 0.1 to 0.2 eV per atom above measured ones, but those of Pt's alloys with Cr or Fe (CrPt₃, FePt, FePt₃ and Fe₃Pt) lay about as far below.", "r²SCAN can give a metal moments that are too large, or that the real one lacks, and can choose the wrong order."], "structure": {"cell": {"a": 4.259, "b": 6.046, "c": 12.79}, "sites": [["Ti", "4e", 0, 0.25, 0.1661], ["Ti", "4e", 0, 0.25, 0.5009], ["Ta", "4e", 0, 0.25, 0.832], ["Co", "4a", 0, 0, 0], ["Co", "8h", 0, 0.0076, 0.3353]], "relaxed_in": "r²SCAN", "before_relaxation": {"source": "a calculated one from the Alexandria database", "space_group": "Imma", "cell": {"a": 4.116, "b": 6.541, "c": 11.921}, "sites": [["Ti", "4e", 0, 0.25, 0.1592], ["Ti", "4e", 0, 0.25, 0.5189], ["Ta", "4e", 0, 0.25, 0.8235], ["Co", "4a", 0, 0, 0], ["Co", "8h", 0, 0.0369, 0.3345]]}}, "values": {"formation_energy_eV_per_atom": -0.33, "energy_above_hull_meV_per_atom": 11, "cohesive_energy_eV_per_atom": 5.58, "band_gap_eV": 0.0, "states_at_fermi_level_per_eV_per_atom": 0.6, "unenhanced_sommerfeld_coefficient_mJ_per_K2_per_mol_of_atoms": 1.42, "density_g_per_cm3": 9.14, "volume_Å3_per_atom": 13.72, "magnetic_order": "ferromagnetic", "kind_of_order_is_decided_in_this_method": true, "net_moment_μB_per_formula_unit": 3.72, "formation_energy_with_spin_orbit_eV_per_atom": -0.333, "band_gap_with_spin_orbit_eV": 0.0, "states_at_fermi_level_with_spin_orbit_per_eV_per_atom": 0.61, "dimensions_of_bonding": 3, "is_polar": false, "nearest_neighbours_Å": {"Ti–Co": 2.58, "Ta–Co": 2.63}, "neighbours": {"Ti1": "8 Co (4 at 2.59 and 4 at 2.61 Å), 4 Ti at 3.02 Å and 2 Ta at 3.02 Å", "Ti2": "8 Co (2 at 2.58 and 6 at 2.61 Å), 4 Ti at 3.02 Å and 2 Ta at 3.02 Å", "Ta": "8 Co (2 at 2.63, 4 at 2.64 and 2 at 2.65 Å), 2 Ta at 2.99 Å and 4 Ti at 3.02 Å", "Co1": "6 Ti at 2.61 Å, 2 Ta at 2.63 Å and 6 Co (4 at 3.00 and 2 at 3.02 Å)", "Co2": "5 Ti (1 at 2.58, 2 at 2.59 and 2 at 2.61 Å), 3 Ta (2 at 2.64 and 1 at 2.65 Å) and 6 Co at 2.93 to 3.11 Å"}, "lowest_mixture_of_other_formulas": [{"formula": "TiCo", "space_group": "Pm-3m", "share_of_atoms": 0.667, "formation_energy_eV_per_atom": -0.408, "structure_is_from": "the Materials Project"}, {"formula": "TaCo", "space_group": "Pm-3m", "share_of_atoms": 0.333, "formation_energy_eV_per_atom": -0.207, "structure_is_from": "the Materials Project"}], "energy_above_that_mixture_meV_per_atom": 11}, "run_times": {"relaxation_and_ground_state": ["The learned potential PET-OMat, first guess at the structure, which DFT may not use (12 atoms): 11 s on 4 vCPUs (AMD EPYC).", "r²SCAN single point, 2 runs (12 atoms, spin-polarised): 49 s (72 k-points) and 93 s (192 k-points, light settings) on 4 vCPUs (Intel Xeon).", "r²SCAN relaxation, 8 runs (spin-polarised): from 15 s (12 atoms, 240 k-points, 4 steps) to 76 s (48 atoms, 81 k-points, 5 steps) on 16 vCPUs (AMD EPYC), summing to 3.8 min.", "r²SCAN single point, 6 runs (12 atoms, light settings): from 20 s (192 k-points) to 38 s (240 k-points, spin-polarised) on 4 vCPUs (Intel Xeon), summing to 3.0 min.", "r²SCAN single point, 21 runs (spin-polarised): from 7 s (12 atoms, 192 k-points, light settings) to 69 s (48 atoms, 128 k-points) on 16 vCPUs, summing to 8.3 min.", "r²SCAN single point with band energies (12 atoms, 512 k-points, bands at 210 k-points, spin-polarised): 31 s on 16 vCPUs (AMD EPYC).", "r²SCAN single point with density of states (12 atoms, 135 k-points, 1,080-point k-mesh for the density of states, spin-polarised): 15 s on 16 vCPUs (AMD EPYC).", "r²SCAN+SOC single point with density of states (12 atoms, 135 k-points, 1,080-point k-mesh for the density of states): 1.7 min on 16 vCPUs (Intel Xeon).", "Together these used 4.3 vCPU-hours."]}}